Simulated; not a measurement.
{"formula": "HoB2", "space_group": "P6/mmm", "property": "relaxed structure and ground state", "method": {"name": "vdW-DF3-opt2", "program": "VASP 6.6.1", "in_general": "The crystal is relaxed with density functional theory in VASP, a plane-wave PAW code, using vdW-DF3-opt2, a nonlocal van der Waals functional, with spin. DFT starts from a learned potential's guess (PET-MAD or PET-OMat) where that lies near the starting structure, and from the starting structure too where the guess goes far. A few collinear magnetic orders are tried wherever a moment survives, and the relaxation keeps the starting symmetry unless such an order lowers it. All this is at 0 K, for perfectly ordered crystals, without zero-point energy, spin–orbit coupling or a Hubbard U. VASP gives the energies, forces and stresses, and our own optimiser moves the atoms and the cell, with the stress corrected for the finite cutoff.", "caveats": ["Holding 4f in the core can leave false steps in formation energy against La and Lu, which keep it in the valence. We haven't measured them in vdW-DF3-opt2. A frozen 4f shell overstates the lanthanides' contraction. In our r²SCAN tests against measured cells, insulators' volumes were typically 2% too large with Pr or Nd and 1 to 2% too small with Dy to Tm, against 0.5% too large with Y, La or Lu.", "Our PAW files hold the 4f electrons of Ho in the core, as those of a trivalent ion, so its 4f moments and levels are left out unless a method treats that shell by name."]}, "notes": ["Ho is calculated as trivalent, with its 4f electrons held in the core, so their moment and levels are left out.", "Holding 4f in the core can leave false steps in formation energy against La and Lu, which keep it in the valence. We haven't measured them in vdW-DF3-opt2. A frozen 4f shell overstates the lanthanides' contraction. In our r²SCAN tests against measured cells, insulators' volumes were typically 2% too large with Pr or Nd and 1 to 2% too small with Dy to Tm, against 0.5% too large with Y, La or Lu."], "structure": {"cell": {"a": 3.266, "c": 3.815}, "sites": [["Ho", "1a", 0, 0, 0], ["B", "2d", "1/3", "2/3", 0.5]], "relaxed_in": "vdW-DF3-opt2", "starting_structure": "a measured one from the Crystallography Open Database", "before_relaxation": {"space_group": "P6/mmm", "cell": {"a": 3.281, "c": 3.813}, "sites": [["Ho", "1a", 0, 0, 0], ["B", "2d", "1/3", "2/3", 0.5]]}}, "values": {"volume_Å3_per_atom": 11.75, "density_g_per_cm3": 8.79, "formation_energy_eV_per_atom": -0.661, "band_gap_eV": 0.0, "magnetic_order_without_4f_moments": "none"}, "measured": ["Measured at an unlisted temperature: a = 3.281 Å and c = 3.813 Å (Institute of Physics, Conference Series 37, 255, 1978; COD 1510717). The relaxed volume is 0.9% smaller."], "notes_on_the_results": {"notes": ["Relaxed HoB₂: space group P6/mmm, 3 atoms in the primitive cell, 11.75 Å³ per atom, 8.79 g/cm³", "Neighbours: Ho has 12 B at 2.68 Å and 6 Ho at 3.27 Å. B has 3 B at 1.89 Å and 6 Ho at 2.68 Å.", "Formation energy: −0.661 eV per atom, from hcp Ho (space group P6_3/mmc) and α-rhombohedral B (space group R-3m).", "Magnetism: no moments. No lower state came from starting with parallel spins. Ho's 4f moment is left out, since its 4f electrons are held in the core.", "Band gap (vdW-DF3-opt2): none, so it is a metal. The density of states at the Fermi level, averaged over about 0.1 eV, is 0.32 per eV per atom."]}, "run_times": {"this_calculation": ["VASP, vdW-DF3-opt2 single point, 3 runs (3 atoms, light settings): from 15 s (180 k-points, spin-polarised) to 31 s (900 k-points) on 16 vCPUs (AMD EPYC), summing to 74 s.", "The learned potential PET-OMat, finite-difference Hessian to precondition DFT's relaxation, 2 runs (3 atoms): 8 s each on 4 vCPUs (Intel Xeon).", "VASP, vdW-DF3-opt2 relaxation, 2 runs (3 atoms, 3 steps): 35 s (648 k-points) and 63 s (3,584 k-points) on 16 vCPUs.", "VASP, vdW-DF3-opt2 single point with band energies (3 atoms, 1,440 k-points, bands at 248 k-points): 20 s on 16 vCPUs (Intel Xeon).", "Together these used 52 vCPU-minutes."]}}